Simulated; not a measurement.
{"formula": "Rb3TlV2O8", "space_group": "P-3m1", "property": "refractive index and optical absorption", "method": {"name": "r²SCAN by independent particles, moved to HSE06's gap, without excitons, local fields, phonons or spin–orbit coupling", "program": "dft", "known_error": "In our tests on 54 crystals with direct gaps over 1.2 eV, it missed the refractive index measured below the gap by 3% on average, while Abbe numbers were about a quarter too high, and absorption near the edge was often only half the measured."}, "notes": ["If p, d or f levels of Tl form a band edge, spin–orbit coupling mixes them, which can brighten a weak or forbidden transition, though not one that parity forbids, and can shrink the spread between polarisations.", "The onsets share the error of HSE06's gap. In our tests on 35 oxides of early transition metals to which it gave over 4 eV, HSE06's gap was always wider than the measured one, mostly an edge of absorption, by 1.0 eV on average.", "The remaining notes are on the crystal's structure and ground state.", "In a chromate or an alkali metal's vanadate, the gap in r²SCAN can be too wide, as four were by 15 to 23% in our tests."], "structure": {"cell": {"a": 5.961, "c": 7.793}, "sites": [["Rb", "1a", 0, 0, 0], ["Rb", "2d", "1/3", "2/3", 0.3071], ["Tl", "1b", 0, 0, 0.5], ["V", "2d", "1/3", "2/3", 0.7452], ["O", "2d", "1/3", "2/3", 0.9563], ["O", "6i", 0.1747, 0.8253, 0.6714]], "relaxed_in": "r²SCAN", "starting_structure": "a calculated one from the Alexandria database"}, "values": {"refractive_index_at_long_wavelengths": 1.88, "electronic_permittivity": 3.55, "refractive_index_at_589_nm": 1.93, "refractive_index_at_589_nm_by_polarisation": {"across c": 1.91, "along c": 1.97}, "birefringence_at_long_wavelengths": 0.051, "birefringence_at_589_nm": 0.055, "abbe_number": 27, "onset_of_direct_absorption_at_1_per_μm_eV": 4.22, "onset_above_band_gap_eV": 0.17, "onset_of_direct_absorption_at_10_per_μm_eV": 5.2, "direct_absorption_at_589_nm_per_μm": 0, "efficiency_of_an_ideal_solar_cell_0.5_μm_thick_by_direct_absorption_percent": 0.0}, "ground_state": {"method": "r²SCAN", "program": "dft", "energy_above_hull_meV_per_atom": 6, "magnetic_order": "none"}, "notes_on_the_results": {"notes": ["Every transition is moved up by 1.08 eV, which makes the least direct gap 4.06 eV, as in HSE06. That is also its band gap.", "The transition across r²SCAN's least direct gap, at M, is forbidden or nearly so: its Kane energy 2|p|²/m is under 0.01 eV. The first transition at that point whose mean Kane energy is 1 eV or more lies 2.08 eV higher.", "Some polarisation reaches 1 per μm at 4.17 eV, and at 4.35 eV all of them do, a spread of 0.18 eV. By axis, it is first reached at 4.35 eV across c and 4.17 eV along c.", "Up to 11 eV, the mean ε₂, smoothed by 0.1 eV, has 5 peaks, of which the lowest in energy and the most prominent are 0.22 at 4.4 eV, 5.4 at 5.9 eV, 10 at 7.5 eV and 2.2 at 10.3 eV."]}, "run_times": {"this_property": ["HSE06 single point with band energies (14 atoms, 36 k-points, bands at 3 k-points): 11 s on 16 vCPUs (AMD EPYC).", "r²SCAN single point with independent-particle optics (14 atoms, 100 k-points, 116 bands, k·p interpolation between the k-points): 47 s on 4 vCPUs (Intel Xeon).", "r²SCAN single point with independent-particle optics (14 atoms, 100 k-points, 1 k-point for the optics, 35 empty bands): 17 s on 4 vCPUs (Intel Xeon).", "Together these used 7.2 vCPU-minutes."]}}